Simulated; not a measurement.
{"formula": "Nb4MoGe3", "space_group": "I4/mcm", "property": "Bader charges", "method": {"name": "r²SCAN, with Bader's analysis of the density", "program": "our DFT code", "known_error": "In our tests on over 100 crystals, our DFT code's and VASP's mean charges of an element differed by 0.01 e in the median, and by about 0.3 e at most, in perchlorates, where our DFT code's match a calculation with all the electrons."}, "notes": ["A Bader charge is not an oxidation state: in a salt it's usually smaller, and in an alloy it also counts how the atoms share the space.", "Our own script averages the atoms' charges, and gives any maximum of the density on a bond between two like atoms of a non-metal or metalloid to those atoms.", "Electrons between the atoms, as in an electride, count as an atom's unless the density has a maximum there."], "values": {"mean_charges_e": {"Nb": 0.79, "Mo": 0.12, "Ge": -1.1}, "mean_basin_volumes_Å3": {"Nb": 15.2, "Mo": 16.1, "Ge": 17.8}}, "structure": {"cell": {"a": 10.117, "c": 5.094}, "sites": [["Nb", "16k", 0.0774, 0.2239, 0], ["Mo", "4b", 0, 0.5, 0.25], ["Ge", "4a", 0, 0, 0.25], ["Ge", "8h", 0.1633, 0.6633, 0]], "relaxed_in": "r²SCAN", "starting_structure": "a calculated one from the Alexandria database"}, "ground_state": {"method": "r²SCAN", "program": "our DFT code", "energy_above_hull_meV_per_atom": 0, "magnetic_order": "none"}, "run_times": {"this_property": ["Our DFT code, r²SCAN single point with Bader charges (16 atoms, 360 k-points): 53 s on 4 vCPUs (AMD EPYC)."]}}